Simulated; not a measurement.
{"formula": "MgInCrS4", "space_group": "Imma", "property": "infrared spectrum", "method": {"name": "r²SCAN, from the harmonic vibrations at Γ and the Born charges, with those charges from Berry phases, and with the electronic permittivity in PBEsol+U (U = 2.8 eV on Cr)", "program": "dft", "known_error": "In our tests of r²SCAN on 200 measured infrared and Raman lines of 41 crystals, half of the frequencies were within 1.6% and nine in ten within 7%, soft ones worst, but no intensity was compared with a measurement; none of those tests was on a magnet."}, "notes": ["By symmetry, the optical modes are 5Ag + 2B1g + 4B2g + 4B3g, seen in Raman spectra alone; 8B1u + 6B2u + 6B3u, seen in infrared spectra alone; and 4Au, seen in neither.", "Only a few kinds of bond are examined in naming a mode's motion, so it may also stretch others.", "The lines are at their harmonic, transverse frequencies. Stability away from Γ wasn't calculated. Intensities are areas, averaged over directions and for a mole of the formula as it's written. A relative one has the largest as 100, and is null where symmetry forbids the line. Brackets give the direction of the field that is absorbed. Only the main shares of the kinetic energy are given.", "The remaining notes are on the crystal's structure and ground state.", "r²SCAN can choose the wrong magnetic order, or give one to a crystal that really has none."], "caution": "Some of these results are doubtful; see the notes after them.", "structure": {"cell": {"a": 7.335, "b": 7.45, "c": 10.584}, "sites": [["Mg", "4e", 0, 0.25, 0.6246], ["In", "4a", 0, 0, 0], ["Cr", "4c", 0.25, 0.25, 0.25], ["S", "8h", 0, 0.0291, 0.2478], ["S", "8i", 0.2428, 0.25, 0.0199]], "relaxed_in": "r²SCAN", "starting_structure": "a calculated one from the Materials Project"}, "values": {"infrared_active_lines": 20, "strongest_line_cm-1": 245, "its_intensity_km_per_mol": 514, "total_intensity_km_per_mol": 2667, "highest_polar_longitudinal_frequency_cm-1": 398, "lines": [{"frequency_cm-1": 69, "symmetry": "Au", "relative_intensity": null, "raman_active": false, "kinetic_energy": "In 83%, S 15%"}, {"frequency_cm-1": 70, "symmetry": "B2u (∥ b)", "relative_intensity": 0, "raman_active": false, "kinetic_energy": "In 78%"}, {"frequency_cm-1": 101, "symmetry": "B2u (∥ b)", "relative_intensity": 1, "raman_active": false, "kinetic_energy": "In 45%, S 25%, Mg 20%"}, {"frequency_cm-1": 105, "symmetry": "B3u (∥ a)", "relative_intensity": 3, "raman_active": false, "kinetic_energy": "Cr 35%, S 34%, In 30%"}, {"frequency_cm-1": 112, "symmetry": "B1u (∥ c)", "relative_intensity": 3, "raman_active": false, "kinetic_energy": "In 69%, S 17%"}, {"frequency_cm-1": 128, "symmetry": "B1u (∥ c)", "relative_intensity": 6, "raman_active": false, "kinetic_energy": "In 44%, Cr 20%, S 19%"}, {"frequency_cm-1": 139, "symmetry": "B3u (∥ a)", "relative_intensity": 4, "raman_active": false, "kinetic_energy": "S 42%, Cr 33%, Mg 22%"}, {"frequency_cm-1": 165, "symmetry": "Au", "relative_intensity": null, "raman_active": false, "kinetic_energy": "Cr 58%, S 34%"}, {"frequency_cm-1": 171, "symmetry": "B3g", "relative_intensity": null, "raman_active": true, "kinetic_energy": "Mg 51%, S 49%"}, {"frequency_cm-1": 182, "symmetry": "Ag", "relative_intensity": null, "raman_active": true, "kinetic_energy": "S 54%, Mg 46%"}, {"frequency_cm-1": 185, "symmetry": "B2g", "relative_intensity": null, "raman_active": true, "kinetic_energy": "S 52%, Mg 48%"}, {"frequency_cm-1": 191, "symmetry": "B1g", "relative_intensity": null, "raman_active": true, "kinetic_energy": "S 100%"}, {"frequency_cm-1": 195, "symmetry": "B3g", "relative_intensity": null, "raman_active": true, "kinetic_energy": "S 100%"}, {"frequency_cm-1": 216, "symmetry": "B2g", "relative_intensity": null, "raman_active": true, "kinetic_energy": "S 100%"}, {"frequency_cm-1": 217, "symmetry": "Ag", "relative_intensity": null, "raman_active": true, "kinetic_energy": "S 98%"}, {"frequency_cm-1": 219, "symmetry": "B1g", "relative_intensity": null, "raman_active": true, "kinetic_energy": "S 100%", "motion": "stretches Cr–S"}, {"frequency_cm-1": 228, "symmetry": "B1u (∥ c)", "relative_intensity": 36, "raman_active": false, "kinetic_energy": "S 44%, In 33%, Cr 17%"}, {"frequency_cm-1": 236, "symmetry": "B2u (∥ b)", "relative_intensity": 0, "raman_active": false, "kinetic_energy": "S 83%"}, {"frequency_cm-1": 245, "symmetry": "B3u (∥ a)", "relative_intensity": 10, "raman_active": false, "kinetic_energy": "S 53%, In 27%, Mg 18%"}, {"frequency_cm-1": 245, "symmetry": "B2u (∥ b)", "relative_intensity": 100, "raman_active": false, "kinetic_energy": "S 53%, In 25%, Mg 21%"}, {"frequency_cm-1": 260, "symmetry": "Au", "relative_intensity": null, "raman_active": false, "kinetic_energy": "S 59%, Cr 39%", "motion": "stretches Cr–S"}, {"frequency_cm-1": 272, "symmetry": "B1u (∥ c)", "relative_intensity": 0, "raman_active": false, "kinetic_energy": "S 70%"}, {"frequency_cm-1": 273, "symmetry": "B3u (∥ a)", "relative_intensity": 50, "raman_active": false, "kinetic_energy": "Cr 50%, S 48%", "motion": "stretches Cr–S"}, {"frequency_cm-1": 275, "symmetry": "B2g", "relative_intensity": null, "raman_active": true, "kinetic_energy": "S 89%", "motion": "stretches Cr–S"}, {"frequency_cm-1": 283, "symmetry": "B3g", "relative_intensity": null, "raman_active": true, "kinetic_energy": "S 86%"}, {"frequency_cm-1": 285, "symmetry": "Ag", "relative_intensity": null, "raman_active": true, "kinetic_energy": "S 90%"}, {"frequency_cm-1": 285, "symmetry": "Au", "relative_intensity": null, "raman_active": false, "kinetic_energy": "S 91%"}, {"frequency_cm-1": 287, "symmetry": "B2u (∥ b)", "relative_intensity": 0, "raman_active": false, "kinetic_energy": "Cr 48%, Mg 30%, S 21%"}, {"frequency_cm-1": 288, "symmetry": "B1u (∥ c)", "relative_intensity": 12, "raman_active": false, "kinetic_energy": "Cr 57%, Mg 30%", "motion": "stretches Cr–S"}, {"frequency_cm-1": 298, "symmetry": "B3u (∥ a)", "relative_intensity": 46, "raman_active": false, "kinetic_energy": "Cr 59%, Mg 21%, S 18%", "motion": "stretches Cr–S"}, {"frequency_cm-1": 300, "symmetry": "B1u (∥ c)", "relative_intensity": 38, "raman_active": false, "kinetic_energy": "Cr 55%, S 44%", "motion": "stretches Cr–S"}, {"frequency_cm-1": 331, "symmetry": "B1u (∥ c)", "relative_intensity": 39, "raman_active": false, "kinetic_energy": "S 79%", "motion": "stretches Mg–S and Cr–S"}, {"frequency_cm-1": 339, "symmetry": "Ag", "relative_intensity": null, "raman_active": true, "kinetic_energy": "S 75%, Mg 25%", "motion": "stretches Mg–S"}, {"frequency_cm-1": 340, "symmetry": "B3g", "relative_intensity": null, "raman_active": true, "kinetic_energy": "S 65%, Mg 35%", "motion": "stretches Mg–S"}, {"frequency_cm-1": 341, "symmetry": "B2u (∥ b)", "relative_intensity": 66, "raman_active": false, "kinetic_energy": "S 64%, Cr 18%, Mg 17%", "motion": "stretches Mg–S and Cr–S"}, {"frequency_cm-1": 356, "symmetry": "B3u (∥ a)", "relative_intensity": 62, "raman_active": false, "kinetic_energy": "S 64%, Mg 28%", "motion": "stretches Mg–S"}, {"frequency_cm-1": 356, "symmetry": "B2g", "relative_intensity": null, "raman_active": true, "kinetic_energy": "S 59%, Mg 41%", "motion": "stretches Mg–S"}, {"frequency_cm-1": 373, "symmetry": "B1u (∥ c)", "relative_intensity": 42, "raman_active": false, "kinetic_energy": "S 77%, Mg 17%", "motion": "stretches Mg–S"}, {"frequency_cm-1": 377, "symmetry": "Ag", "relative_intensity": null, "raman_active": true, "kinetic_energy": "S 83%, Mg 17%", "motion": "stretches Mg–S"}]}, "ground_state": {"method": "r²SCAN", "program": "dft", "energy_above_hull_meV_per_atom": 24, "magnetic_order": "antiferromagnetic"}, "notes_on_the_results": {"notes": ["Those differ slightly, which adds to the error of any difference between the runs, and can by itself fail a check.", "HSE06 gave no electronic permittivity. The response to a field didn't converge with the k-points of our usual mesh, and no finer one was run. So PBEsol stood in for HSE06, with a U of 2.8 eV on Cr. In our tests PBEsol+U's value was 8 to 34% above HSE06's in seven magnets, and 81% in one with a narrow gap, so it doesn't compare well with another crystal's in HSE06.", "The Born charges, as means over directions and each element's atoms, are 2.33 for Mg, 3.29 for In, 2.15 for Cr and −1.94 for S. A line's dipole needn't follow from the mean Born charges, since their principal values run from 2.14 to 4.92 for In, from 1.25 to 3.28 for Cr and from −2.37 to −1.57 for S.", "The remaining notes are on the crystal's structure and ground state.", "Without a U, the gap in r²SCAN of a compound with moments on an open d shell can be several times too narrow."]}, "run_times": {"this_property": ["r²SCAN finite-difference Γ-point phonons with their ground state (28 atoms, 36 k-points, spin-polarised): 8.9 min on 16 vCPUs (AMD EPYC).", "r²SCAN single point with Berry-phase polarisation, 11 runs (28 atoms, 48 k-points, spin-polarised): 15 to 58 s each on 16 vCPUs, summing to 5.8 min.", "r²SCAN single point with Berry-phase polarisation, 2 runs (28 atoms, 48 k-points, spin-polarised): 64 to 99 s each on 4 vCPUs (Intel Xeon).", "r²SCAN single point with Berry-phase polarisation, 3 runs (28 atoms, 48 k-points, spin-polarised): 4 s each on one H100 GPU, summing to 13 s.", "HSE06 single point (28 atoms, 8 k-points, spin-polarised): 60 s on 16 vCPUs (Intel Xeon 6975P-C).", "HSE06 DFPT permittivity and Born charges with their ground state (28 atoms, 8 k-points, spin-polarised): 33 min on 32 vCPUs (Intel Xeon).", "PBEsol+U single point, 2 runs (28 atoms, spin-polarised): 17 s (3×3×3 k-mesh) and 2.0 min (72 k-points) on 4 vCPUs.", "PBEsol+U single point with band energies, 3 runs (28 atoms, 72 k-points, spin-polarised): from 50 s (bands at 16 k-points) to 2.5 min (bands at 44 k-points) on 4 vCPUs, summing to 4.8 min.", "PBEsol+U DFPT permittivity and Born charges with their ground state (28 atoms, 8 k-points, spin-polarised): 11 min on 4 vCPUs (Intel Xeon 6975P-C).", "PBEsol+U DFPT permittivity and Born charges with their ground state (28 atoms, 36 k-points, further k-points of its own for the field's response, spin-polarised): 12 min on 4 vCPUs (Intel Xeon 6975P-C).", "Together these used 24 vCPU-hours and 13 s of an H100."]}}